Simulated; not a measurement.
{"formula": "Cr7Al45", "space_group": "C2/m", "property": "vacancy", "of": {"defect": "Cr vacancy", "charge": 0}, "method": {"name": "r²SCAN supercell, relaxed in a fixed cell", "program": "dft", "known_error": "In 25 pure metals the vacancy's energy was 0.3 eV from the measured one on average and up to 1.1 eV off; no alloy or metallic compound was checked, and of magnetic compounds only two oxides, whose O vacancies were 0.3 and 0.9 eV too high."}, "notes": ["Those differ slightly, which adds to the error of any difference between the runs, and can by itself fail a check.", "An element's sites are numbered in the order in which the structure lists them.", "The remaining notes are on the crystal's structure and ground state.", "r²SCAN puts the magnetic metals Cr, Fe and Co too low in energy beside many of their compounds, so one that has been made can seem unstable, most of all where that element is among its competing phases.", "r²SCAN can give a metal moments that are too large, or that the real one lacks, and can choose the wrong order."], "structure": {"cell": {"a": 20.454, "b": 7.501, "c": 10.857, "beta": 107.5}, "sites": [["Cr", "2a", 0, 0, 0], ["Cr", "4i", 0.2506, 0, 0.2395], ["Cr", "8j", 0.085, 0.3275, 0.4176], ["Al", "2d", 0, 0.5, 0.5], ["Al", "4i", 0.0806, 0, 0.4406], ["Al", "4i", 0.0893, 0, 0.8452], ["Al", "4i", 0.1287, 0, 0.1131], ["Al", "4i", 0.2243, 0, 0.9921], ["Al", "4i", 0.292, 0, 0.5137], ["Al", "4i", 0.3741, 0, 0.3668], ["Al", "4i", 0.3851, 0, 0.7719], ["Al", "4i", 0.4775, 0, 0.2431], ["Al", "8j", 0.0362, 0.1882, 0.2055], ["Al", "8j", 0.0455, 0.1963, 0.6222], ["Al", "8j", 0.0689, 0.3162, 0.9906], ["Al", "8j", 0.1646, 0.3068, 0.8534], ["Al", "8j", 0.1812, 0.187, 0.3543], ["Al", "8j", 0.1899, 0.1869, 0.6177], ["Al", "8j", 0.2066, 0.3118, 0.1339]], "relaxed_in": "r²SCAN", "starting_structure": "a calculated one from the Materials Project"}, "values": {"formation_energy_with_its_atom_put_in_its_element_eV": null, "element_as": null, "change_of_net_moment_muB": null}, "ground_state": {"method": "r²SCAN", "program": "dft", "energy_above_hull_meV_per_atom": 20, "magnetic_order": "antiferromagnetic"}, "notes_on_the_results": {"notes": ["Its energy isn't settled. It changes the moments of atoms over 5.0 Å away by up to 0.8 μB, so the supercell has left the crystal's magnetic state. In a supercell of 208 atoms that repeats every 13.2 Å, the calculation gave 1.25 eV for the vacancy on Cr3, against antiferromagnetic bcc Cr (space group Im-3m). The vacancy is set against the supercell relaxed without it, which lies 0.03 eV above the undistorted crystal. The cell's net moment changed by 0.24 μB. A lone vacancy's energy in this crystal may be very different, so nothing here counts as a value. A learned potential (PET-OMat) gave DFT its first guess."]}, "run_times": {"this_property": ["Choice of a supercell: 2 s on 16 vCPUs (AMD EPYC).", "The learned potential PET-OMat, relaxations of a supercell with a vacancy (207 atoms, 3 defect positions): 90 s on 16 vCPUs (AMD EPYC).", "r²SCAN relaxation in a fixed cell, 4 runs (9 k-points, spin-polarised): from 11 min (207 atoms, 11 steps) to 21 min (207 atoms, 10 steps) on 16 vCPUs (AMD EPYC), summing to 67 min.", "r²SCAN single point, 4 runs (spin-polarised): from 78 s (104 atoms, 18 k-points) to 10 min (207 atoms, 9 k-points) on 16 vCPUs (AMD EPYC), summing to 20 min.", "r²SCAN single point, 2 runs (48 k-points, spin-polarised): 34 min (207 atoms) and 51 min (208 atoms) on 32 vCPUs (Intel Xeon).", "r²SCAN single point, with its SCF unconverged (207 atoms, 9 k-points, spin-polarised): 82 min on 16 vCPUs (AMD EPYC).", "r²SCAN single point (207 atoms, 9 k-points, spin-polarised): 3.1 h on 32 vCPUs (Intel Xeon).", "Together these used 191 vCPU-hours.", "Its runs, timed or not, include those on the perfect crystal, but not any shared ones behind its element's energy."]}}